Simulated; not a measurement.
{"formula": "C32H32N6O2", "space_group": "P-1", "property": "spin–orbit splittings at the band edges", "method": {"name": "r²SCAN with spin–orbit coupling", "program": "dft", "known_error": "In our tests on 11 semiconductors with no atom heavier than tellurium, r²SCAN's split-off energies were typically 5% under the measured ones (in Carrier and Wei, arXiv:cond-mat/0403409), while its gaps are usually too narrow, and its spin splittings have had only one test against measurement (Sakano et al., arXiv:1205.3005)."}, "notes": ["The bands, and so the gap, were made self-consistent with spin–orbit coupling, with no atom moved.", "The crystal has an inversion, which with time reversal keeps every level twofold, so no band's spins are split.", "Coordinates of k are in the reciprocal axes of the conventional cell.", "The remaining notes are on the crystal's structure and ground state.", "In a crystal of molecules, the gap in r²SCAN+rVV10 was typically 35 to 45% narrower than by G₀W₀ in our tests."], "caution": "The crystal's structure or ground state is in some doubt; see the notes after the results.", "values": {"r²SCAN_gap_without_the_coupling_eV": 2.69, "r²SCAN_gap_with_the_coupling_eV": 2.69, "valence_top_at": "zone-boundary point k = (0.5, 0.5, 0.5)", "conduction_bottom_at": "zone-boundary point k = (0, 0.5, −0.5)", "valence_spin_splitting_meV": 0, "valence_spin_splitting_coefficient_α_eV_Å": 0, "conduction_spin_splitting_meV": 0, "conduction_spin_splitting_coefficient_α_eV_Å": 0}, "structure": {"cell": {"a": 8.166, "b": 9.196, "c": 9.521, "alpha": 89.04, "beta": 69.04, "gamma": 80.92}, "sites": [["C", "2i", -0.0372, 0.238, 0.1754], ["C", "2i", -0.0172, 0.1499, 0.4673], ["C", "2i", -0.032, 0.306, 0.4189], ["C", "2i", 0.0895, 0.1679, 1.0271], ["C", "2i", 0.1658, 0.9194, 0.4756], ["C", "2i", 0.1516, 0.0679, 0.4424], ["C", "2i", 0.0948, 0.4485, 0.1986], ["C", "2i", 0.1781, 0.1604, 0.7701], ["C", "2i", 0.2239, 0.0513, 0.0227], ["C", "2i", 0.2567, 0.4904, 0.2182], ["C", "2i", 0.3153, 0.0447, 0.7543], ["C", "2i", 0.3142, 0.6223, 0.1626], ["C", "2i", 0.3383, 0.9886, 0.8841], ["C", "2i", 0.4452, 0.4402, 0.7482], ["C", "2i", 0.4659, 0.6565, 0.1786], ["C", "2i", 0.5125, 0.5677, 0.6952], ["H", "2i", 0.1001, 0.8476, 0.7548], ["H", "2i", -0.0187, 0.5382, 0.2484], ["H", "2i", 0.142, 0.6833, 0.8448], ["H", "2i", 0.036, 0.3711, 0.4692], ["H", "2i", 0.1728, 0.6409, 0.5428], ["H", "2i", 0.1566, 0.2066, 0.6712], ["H", "2i", 0.1176, 0.447, 0.078], ["H", "2i", 0.2969, 0.8574, 0.4575], ["H", "2i", 0.2383, 0.6946, 0.1085], ["H", "2i", 0.2363, 1.0126, 0.1274], ["H", "2i", 0.2895, 0.2273, 0.3516], ["H", "2i", 0.3267, 0.4167, 0.7327], ["H", "2i", 0.4032, 0, 0.644], ["H", "2i", 0.4489, 0.6467, 0.6367], ["H", "2i", 0.4451, 0.8984, 0.8754], ["H", "2i", 0.5147, 0.7576, 0.1358], ["O", "2i", 0.3027, 0.1272, 0.3933], ["N", "2i", 0.0669, 0.222, 0.9031], ["N", "2i", 0.0559, 0.3062, 0.2552], ["N", "2i", 0.3424, 0.3976, 0.2878]], "relaxed_in": "r²SCAN+rVV10", "starting_structure": "a measured one from the Crystallography Open Database"}, "ground_state": {"method": "r²SCAN+rVV10", "program": "dft", "energy_above_hull_meV_per_atom": 197, "magnetic_order": "none"}, "notes_on_the_results": {"notes": ["Without the coupling, neither edge is a threefold level that lies clear of the other bands, so no split-off energy is given.", "The remaining notes are on the crystal's structure and ground state.", "The crystal's relaxation moved far from the starting structure.", "Its volume ends 5% smaller than in the measured structure from which it began. The calculation leaves out thermal and zero-point expansion."]}, "run_times": {"this_property": ["r²SCAN single point, 2 runs (72 atoms): 16 s (18 k-points) and 36 s (75 k-points) on 16 vCPUs (Intel Xeon).", "r²SCAN single point with band energies, 2 runs (72 atoms, 18 k-points): 35 s (bands at 78 k-points) and 44 s (bands at 59 k-points) on 16 vCPUs (Intel Xeon).", "r²SCAN+SOC single point with band energies (72 atoms, 18 k-points, with a search for the band edges over many further k-points): 44 s on 16 vCPUs (Intel Xeon).", "Together these used 47 vCPU-minutes."]}}